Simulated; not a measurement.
{"formula": "LaYRh4In2", "space_group": "P-6m2", "property": "Bader charges", "method": {"name": "r²SCAN, with Bader's analysis of the density", "program": "our DFT code", "known_error": "In our tests on over 100 crystals, our DFT code's and VASP's mean charges of an element differed by 0.01 e in the median, and by about 0.3 e at most, in perchlorates, where our DFT code's match a calculation with all the electrons."}, "notes": ["Sites are numbered by element in the order of the structure's list, and are given only where an element's atoms differ by 0.05 e or more.", "A Bader charge is not an oxidation state: in a salt it's usually smaller, and in an alloy it also counts how the atoms share the space.", "Our own script averages the atoms' charges, and gives any maximum of the density on a bond between two like atoms of a non-metal or metalloid to those atoms.", "Electrons between the atoms, as in an electride, count as an atom's unless the density has a maximum there."], "structure": {"cell": {"a": 4.514, "c": 9.067}, "sites": [["La", "1a", 0, 0, 0], ["Y", "1d", "1/3", "2/3", 0.5], ["Rh", "2g", 0, 0, 0.3433], ["Rh", "2h", "1/3", "2/3", 0.1718], ["In", "2i", "2/3", "1/3", 0.2626]], "relaxed_in": "r²SCAN", "starting_structure": "a calculated one from the Open Quantum Materials Database"}, "values": {"mean_charges_e": {"La": 1.45, "Y": 1.72, "Rh": -0.95, "In": 0.32}, "charges_of_unlike_sites_e": {"Rh1": -0.99, "Rh2": -0.91}, "mean_basin_volumes_Å3": {"La": 21.0, "Y": 14.8, "Rh": 21.3, "In": 19.5}}, "ground_state": {"method": "r²SCAN", "program": "our DFT code", "energy_above_hull_meV_per_atom": 106, "magnetic_order": "none"}, "run_times": {"this_property": ["Our DFT code, r²SCAN single point with Bader charges (8 atoms, 726 k-points): 36 s on 4 vCPUs (Intel Xeon)."]}}